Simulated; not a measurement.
{"formula": "PdCuZn6", "space_group": "R-3m", "property": "plasma frequency and Fermi velocity", "method": {"name": "r²SCAN", "program": "The DFT code and BoltzTraP2 26.3.1", "known_error": "In our tests on 28 metals, its plasma frequencies missed the measured ones by 13% in the median and were mostly too high, most of all in the magnets Fe and FeSn, at 1.7 and 2.6 times the measured."}, "notes": ["BoltzTraP2 interpolated the bands from 213 irreducible k-points. The sums over the Fermi surface are at 300 K, without spin–orbit coupling. The plasma frequency is Drude's, unscreened. All electrons are taken to have one mean free path λ, which isn't calculated. Correlations that make electrons heavier are left out."], "values": {"plasma_frequency_eV": 8.62, "rms_fermi_velocity_1e5_m_per_s": 13.4, "resistivity_times_mean_free_path_1e-16_ohm_m2": 8.99, "lowest_plasma_frequency_eV": 8.23, "highest_plasma_frequency_eV": 8.81, "resistivity_times_mean_free_path_along_best_axis_1e-16_ohm_m2": 8.6, "resistivity_times_mean_free_path_along_worst_axis_1e-16_ohm_m2": 9.91}, "structure": {"cell": {"a": 4.244, "c": 20.835}, "sites": [["Pd", "3a", 0, 0, 0], ["Cu", "3b", 0, 0, 0.5], ["Zn", "6c", 0, 0, 0.1272], ["Zn", "6c", 0, 0, 0.2512], ["Zn", "6c", 0, 0, 0.3776]], "relaxed_in": "r²SCAN", "starting_structure": "a calculated one from the Alexandria database"}, "ground_state": {"method": "r²SCAN", "program": "dft", "energy_above_hull_meV_per_atom": 65, "magnetic_order": "none"}, "notes_on_the_results": {"notes": ["The plasma frequency is 8.81 eV in the ab plane and 8.23 along c, with a root mean square of 8.62. On their own k-mesh, these sums have 0.21 states per eV and atom at the Fermi level.", "The resistivity times λ is 8.60 × 10⁻¹⁶ Ω m² in the ab plane and 9.91 along c, with a harmonic mean of 8.99."]}, "run_times": {"this_property": ["r²SCAN single point with band energies (8 atoms, 500 k-points, bands at 98 k-points): 21 s on 4 vCPUs (Intel Xeon).", "r²SCAN single point with band energies, 2 runs (8 atoms, 500 k-points): 4 s (bands at 213 k-points) and 15 s (bands at 320 k-points) on 16 vCPUs.", "BoltzTraP2, band interpolation and Boltzmann transport, 2 runs (8 atoms, 5 bands): 10 s (98 irreducible k-points) and 11 s (213 irreducible k-points) on 4 vCPUs (AMD EPYC).", "Together these used 7.9 vCPU-minutes."]}}